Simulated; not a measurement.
{"formula": "La2ZrIrP2O2", "space_group": "P-4m2", "property": "Mössbauer parameters", "of": {"nucleus": "193Ir"}, "method": {"name": "r²SCAN", "program": "dft", "known_error": "These runs use's own PAW data, which differ from the ground state's."}, "notes": ["Spin–orbit coupling is left out, which can move the gradients at and beside Ir. In our tests it moved some heavy elements' by next to nothing, and Bi's in Bi₂Se₃ by over half."], "structure": {"cell": {"a": 4.077, "c": 9.044}, "sites": [["La", "2g", 0, 0.5, 0.3651], ["Zr", "1a", 0, 0, 0], ["Ir", "1b", 0.5, 0.5, 0], ["P", "2g", 0, 0.5, 0.8327], ["O", "1c", 0.5, 0.5, 0.5], ["O", "1d", 0, 0, 0.5]], "relaxed_in": "r²SCAN", "starting_structure": "a calculated one from the Open Quantum Materials Database"}, "values": {"sites": {"Ir": {"isomer_shift_mm_per_s": -0.62, "quadrupole_splitting_mm_per_s": 2.41, "Vzz_1e21_V_per_m2": 15.6, "asymmetry": 0, "Vzz_axis": "along c"}}}, "ground_state": {"method": "r²SCAN", "program": "dft", "energy_above_hull_meV_per_atom": 96, "magnetic_order": "none"}, "notes_on_the_results": {"notes": ["The parameters are for atoms at rest. Velocities are for the γ ray of 73 keV. The splitting has the sign of eQVzz, for the ground level's tabulated quadrupole moment Q of +751 mb (Stone, IAEA, INDC(NDS)-0833, 2021).", "By Löwdin's projections in the DFT code, Ir's d orbitals hold 8.05 electrons, and dxy + dx²−y² − (dxz + dyz)/2 − dz² is +0.01, with z along the axis of Vzz. These counts move charge from anions to cations, so they compare only between sites with like neighbours, and to about 0.03 electron. A positive imbalance makes Vzz more positive, but uneven p orbitals, which aren't counted, often outweigh it.", "The isomer shift is against Ir metal, from the density at the nucleus by a straight line that is fitted to the measured shifts of 7 sites. So few sites make the known error itself unsure, and five of them are complex ions, which we calculated in salts of our own choice."]}, "run_times": {"this_property": ["r²SCAN single point with electric field gradients (8 atoms, 2,700 k-points): 1.8 min on 4 vCPUs (Intel Xeon).", "r²SCAN single point with electric field gradients on a coarser k-mesh as a check (8 atoms, 1,210 k-points): 69 s on 4 vCPUs (Intel Xeon).", "r²SCAN single point (8 atoms, 576 k-points): 27 s on 4 vCPUs (AMD EPYC).", "Together these used 14 vCPU-minutes."]}}